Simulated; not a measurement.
{"material": "amorphous Ge₂₇Ga₁₄Si₁₃Te₄₆", "family": "infrared chalcogenide glasses", "design": {"base": "Te", "second": "Si", "second_percent": 13, "third": "Ge", "third_percent": 27, "fourth": "Ga", "fourth_percent": 14}, "nominal_atomic_percent": {"Ga": 14.0, "Ge": 27.0, "Si": 13.0, "Te": 46.0}, "method": "A learned potential (a NEP) cooled 6 melts of about 100 atoms (starting temperature 1200 K) at 0.7 K/ps, under 0.3 GPa, and another, PET-MAD, annealed them. r²SCAN+rVV10 then relaxed each glass's atoms and volume at 0 K. The melts were cooled under a load, which was chosen to bring six trial glasses near their measured densities. So fast a quench leaves more disorder than a real glass has, and the composition may really crystallise or unmix. The cells were relaxed in r²SCAN+rVV10 at one k-point, without spin, first by VASP and then more tightly by our DFT code, which moved a cell's atoms by up to 0.06 Å. The density, the neighbours, the spectrum and HSE06's levels are our DFT code's, of the cells as it left them. The moduli, the formation energy and any dielectric constant are VASP's, of the cells as VASP had left them. A cell counts as relaxed if no force is over 0.15 eV/Å. A learned potential proposes how the ions follow a strain or a field, and directions in which it slides are pinned. That can leave one cell's modulus a fifth too high. The moduli are Voigt's averages, an upper bound. Neighbours are counted within 0.4 Å of the sum of their covalent radii but not across four-membered rings, and their means are over the atoms. The mean bond length averages each kind of bond's median. The formation energy is from the elements' crystals and molecules, whose runs had their own cutoff and k-meshes, with no correction. The electrons' responses are plain r²SCAN's. The spectrum is our DFT code's, of independent electrons on a 2×2×2 mesh, with the empty bands raised by HSE06's shift. Tauc's line is fitted where α is 100,000 to 400,000 per cm. The index is at 1550 nm, from that spectrum alone. The index leaves out the defects' absorption, below the Tauc gap or under 0.25 eV in r²SCAN. From that cut up to the foot of the range of Tauc's fit, or to 0.2 eV above the cut if that is higher, ε₂ is capped by a curve of Tauc's form, (1 − cut/E)², which is scaled to meet the spectrum there, so that ε₂ falls to zero with no step. That shape is a choice. The index's standard error holds the cut and the cap still. A nearly gapless cell's index can be a fifth from the others'. The gap between a cell's HSE06 levels is left out where its gap at Γ in r²SCAN+rVV10 is under 0.25 eV, as such a cell may have a lower state with spin. In plain r²SCAN the mean gap of the cells whose HSE06 gaps are given is 0.47 eV at Γ, but 0.31 eV on the spectrum's mesh, so a gap at Γ can overstate a cell's band gap.", "check_against_measurements": {"summary": "Against measurements on chalcogenide films and glasses, this method's mean error, and its root-mean-square error in a change, were: density 3% low and 4% (32 cases, and 1 with no value); Young's modulus 14% low and 20% (32 cases); index 7% high and 11% (18 cases); dielectric constant κ 4% high and 24% (8 cases, and 2 with no value); Tauc gap 22% low and 29% (27 cases). Over amorphous materials of all sorts, they were 1% high and 2% for 50 bond lengths, and 1% high and 13% for 53 coordination numbers. Between like materials the Tauc gap did no better than predicting no change. There were too few cases to judge dielectric constant κ. No formation energy or thermal conductivity was compared. The check didn't have the cap on the spectrum, or our DFT code's relaxation, spectra and levels, so the errors with those are untested.", "properties": {"density": {"bar": "met", "least_change_taken_as_resolved": "10%"}, "Young's modulus": {"bar": "missed, with an error in a change of 20%, against a bar of 13% and 44% for predicting no change", "least_change_taken_as_resolved": "22%"}, "refractive index": {"bar": "missed, with an error in a change of 11%, against a bar of 3.5% and 22% for predicting no change", "least_change_taken_as_resolved": "13%"}, "mean bond length": {"bar": "missed, with an error in a change of 2.7% among films, against a bar of 2% and 22% for predicting no change", "least_change_taken_as_resolved": "4%"}, "mean coordination number": {"bar": "missed, with an error in a change of 13% (15% among films), against a bar of 10% and 69% for predicting no change", "least_change_taken_as_resolved": "17%"}}, "failed": {"Tauc gap, between like materials": "an error in a change of 29%, against a bar of 9% and 24% for predicting no change"}}, "density_g_per_cm3": {"mean": 5.053, "standard_error": 0.028, "cells": 6}, "youngs_modulus_gpa": null, "refractive_index": {"mean": 3.856, "standard_error": 0.054, "cells": 6}, "static_dielectric_constant": null, "tauc_gap_ev": {"mean": 0.708, "standard_error": 0.076, "cells": 6}, "mean_coordination": {"mean": 3.213, "standard_error": 0.01, "cells": 6}, "mean_bond_length_angstrom": {"mean": 2.583, "standard_error": 0.004, "cells": 6}, "formation_energy_ev_per_atom": {"mean": -0.018, "standard_error": 0.002, "cells": 6}, "reuss_lower_bound_on_youngs_modulus_gpa": null, "neighbours": {"Ga": {"Ga": {"number": 0.071, "median_distance_angstrom": 2.428}, "Ge": {"number": 0.631, "median_distance_angstrom": 2.471}, "Si": {"number": 0.274, "median_distance_angstrom": 2.407}, "Te": {"number": 3.0, "median_distance_angstrom": 2.661}}, "Ge": {"Ga": {"number": 0.327, "median_distance_angstrom": 2.471}, "Ge": {"number": 1.173, "median_distance_angstrom": 2.512}, "Si": {"number": 0.586, "median_distance_angstrom": 2.415}, "Te": {"number": 1.685, "median_distance_angstrom": 2.677}}, "Si": {"Ga": {"number": 0.295, "median_distance_angstrom": 2.407}, "Ge": {"number": 1.218, "median_distance_angstrom": 2.415}, "Si": {"number": 0.667, "median_distance_angstrom": 2.353}, "Te": {"number": 1.821, "median_distance_angstrom": 2.535}}, "Te": {"Ga": {"number": 0.913, "median_distance_angstrom": 2.661}, "Ge": {"number": 0.989, "median_distance_angstrom": 2.677}, "Si": {"number": 0.514, "median_distance_angstrom": 2.535}}}, "spectrum": {"note": "Near and below the gap it includes the defect states that so fast a quench leaves. There one cell's transition can dominate, and so coarse a mesh can exaggerate it.", "photon_energy_ev": [0.2, 0.7, 1.2, 1.7, 2.2, 2.7, 3.2, 3.7], "epsilon_2": [0.0, 2.862, 4.655, 7.055, 9.258, 11.637, 13.479, 14.212]}, "each_cells_hse06_gap_between_levels_at_gamma_ev": [0.671, null, 0.716, 0.545, 0.774, 0.886], "hse06_shift_of_the_spectrum_ev": 0.308, "each_cells_refractive_index": [3.73, 4.059, 3.882, 3.931, 3.71, 3.812], "notes_on_the_results": {"why_null": "Values of youngs_modulus_gpa, reuss_lower_bound_on_youngs_modulus_gpa and static_dielectric_constant that aren't known to be sound are left out.", "remarks": ["Cell 2 gave no response to a field. As VASP had left it, its gap in r²SCAN is under 0.25 eV, which is too narrow for a finite field.", "Cell 4 gave no response to a field. As VASP had left it, its gap in r²SCAN is under 0.25 eV, which is too narrow for a finite field.", "HSE06's highest filled and lowest empty levels at Γ may be a defect's.", "HSE06's shift is how much further apart it puts the six levels on each side of the gap, on average, than r²SCAN does.", "Tauc's line is fitted to the cells' mean r²SCAN spectrum of independent electrons, raised by HSE06's shift, where α is 100,000 to 400,000 cm⁻¹.", "The cells that have a spectrum have a mean density of 5.053 g/cm³.", "These cells' mean spectrum absorbs at the index's wavelength (α is about 30,000 cm⁻¹, before any cap), so that figure is the real part.", "The index depends on the place and the shape of its cut. With a linear ramp from 0.2 eV below the cut to 0.2 eV above it, in place of the cap, it would be 3.998."]}, "run_times": ["melt and quench on a learned NEP in LAMMPS, and an anneal on PET-MAD-S 1.6, 6 runs (100 atoms): 1,150 to 1,248 s each on 4 vCPUs (AMD EPYC).", "r²SCAN+rVV10 relaxation in our DFT code, 6 runs (100 atoms): 49 to 110 s each on 8 vCPUs (AMD EPYC).", "r²SCAN optical spectrum and HSE06 levels in our DFT code, 6 runs (100 atoms): 99 to 165 s each on 16 vCPUs (AMD EPYC, Intel Xeon)."]}